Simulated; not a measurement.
{"formula": "CuCo4InSe8", "space_group": "F-43m", "property": "Bader charges", "method": {"name": "r²SCAN, with Bader's analysis of the density", "program": "our DFT code", "known_error": "In our tests on over 100 crystals, our DFT code's and VASP's mean charges of an element differed by 0.01 e in the median, and by about 0.3 e at most, in perchlorates, where our DFT code's match a calculation with all the electrons."}, "notes": ["Sites are numbered by element in the order of the structure's list, and are given only where an element's atoms differ by 0.05 e or more.", "A Bader charge is not an oxidation state: in a salt it's usually smaller, and in an alloy it also counts how the atoms share the space.", "Our own script averages the atoms' charges, and gives any maximum of the density on a bond between two like atoms of a non-metal or metalloid to those atoms.", "The remaining notes are on the crystal's structure and ground state.", "r²SCAN puts Cu's and Ag's filled d levels too high, so such a compound's gap is typically 0.6 to 1.1 eV too narrow, and can close."], "values": {"mean_charges_e": {"Cu": 0.45, "Co": 0.63, "In": 1.07, "Se": -0.5}, "charges_of_unlike_sites_e": {"Se1": -0.54, "Se2": -0.46}, "mean_basin_volumes_Å3": {"Cu": 16.2, "Co": 10.5, "In": 20.2, "Se": 23.5}}, "structure": {"cell": {"a": 10.216}, "sites": [["Cu", "4a", 0, 0, 0], ["Co", "16e", 0.6277, 0.6277, 0.6277], ["In", "4c", 0.25, 0.25, 0.25], ["Se", "16e", 0.3935, 0.3935, 0.3935], ["Se", "16e", 0.8612, 0.8612, 0.8612]], "relaxed_in": "r²SCAN", "starting_structure": "a calculated one, made by putting other elements into a structure from the Materials Project or the Crystallography Open Database and relaxing it with the learned potential PET-OMat"}, "ground_state": {"method": "r²SCAN", "program": "our DFT code", "energy_above_hull_meV_per_atom": 29, "magnetic_order": "none"}, "run_times": {"this_property": ["Our DFT code, r²SCAN single point with Bader charges (14 atoms, 5×5×5 k-mesh): 27 s on 4 vCPUs (AMD EPYC)."]}}